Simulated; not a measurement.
{"formula": "Cu3Au7Al2", "space_group": "P-1", "property": "electric field gradients and quadrupole couplings", "method": {"name": "r²SCAN", "program": "dft", "known_error": "These runs use's own PAW data, which differ from the ground state's."}, "notes": ["The gradients are for atoms at rest. Vzz is the tensor's principal value of largest size. A coupling is the size of eQVzz/h, for the isotope's tabulated quadrupole moment Q (Stone, IAEA, INDC(NDS)-0833, 2021). A site's number counts its element's sites in the structure's order.", "Spin–orbit coupling is left out, which can move the gradients at and beside Au. In our tests it moved some heavy elements' by next to nothing, and Bi's in Bi₂Se₃ by over half."], "caution": "Some of these results are doubtful; see the notes after them.", "values": {"sites": {"Cu1": {"Vzz_1e21_V_per_m2": -4.82, "asymmetry": 0.21, "isotope": "63Cu", "quadrupole_coupling_size_MHz": 25.6, "highest_NQR_line_MHz": 12.9}, "Cu2": {"Vzz_1e21_V_per_m2": 1.21, "asymmetry": 0.65, "isotope": "63Cu", "quadrupole_coupling_size_MHz": 6.41, "highest_NQR_line_MHz": 3.43}, "Au1": {"Vzz_1e21_V_per_m2": -27.7, "asymmetry": 0.69, "Vzz_axis": "at 28° to its shortest bond (to Cu)", "isotope": "197Au", "quadrupole_coupling_size_MHz": 366, "highest_NQR_line_MHz": 197}, "Au2": {"Vzz_1e21_V_per_m2": 9.53, "asymmetry": 0.37, "Vzz_axis": "towards a neighbouring Al", "isotope": "197Au", "quadrupole_coupling_size_MHz": 126, "highest_NQR_line_MHz": 64.5}, "Au3": {"Vzz_1e21_V_per_m2": 12.7, "asymmetry": 0.63, "Vzz_axis": "at 60° to its shortest bond (to Al)", "isotope": "197Au", "quadrupole_coupling_size_MHz": 168, "highest_NQR_line_MHz": 89.5}, "Au4": {"Vzz_1e21_V_per_m2": 12.4, "asymmetry": 0.31, "Vzz_axis": "at 80° to its shortest bond (to Al)", "isotope": "197Au", "quadrupole_coupling_size_MHz": 164, "highest_NQR_line_MHz": 83.4}, "Al": {"Vzz_1e21_V_per_m2": -1.97, "asymmetry": 0.73, "isotope": "27Al", "quadrupole_coupling_size_MHz": 6.99, "highest_NQR_line_MHz": 1.93}}}, "structure": {"cell": {"a": 4.144, "b": 4.763, "c": 10.822, "alpha": 99.51, "beta": 90.77, "gamma": 112.98}, "sites": [["Cu", "1a", 0, 0, 0], ["Cu", "2i", 0.4874, 0.9518, 0.6096], ["Au", "1e", 0.5, 0.5, 0], ["Au", "2i", 0.165, 0.3189, 0.5473], ["Au", "2i", 0.2092, 0.428, 0.2793], ["Au", "2i", 0.4679, 0.9327, 0.8506], ["Al", "2i", 0.11, 0.2252, 0.7771]], "relaxed_in": "r²SCAN", "starting_structure": "a calculated one from the Alexandria database"}, "ground_state": {"method": "r²SCAN", "program": "dft", "energy_above_hull_meV_per_atom": 56, "magnetic_order": "none"}, "notes_on_the_results": {"notes": ["By Löwdin's projections in the DFT code, Au1's d orbitals hold 9.73 electrons, and dxy + dx²−y² − (dxz + dyz)/2 − dz² is +0.04, with z along the axis of Vzz; Au3's d orbitals hold 9.69 electrons, and dxy + dx²−y² − (dxz + dyz)/2 − dz² is −0.03, with z along the axis of Vzz; Au4's d orbitals hold 9.68 electrons, and dxy + dx²−y² − (dxz + dyz)/2 − dz² is −0.01, with z along the axis of Vzz. These counts move charge from anions to cations, so they compare only between sites with like neighbours, and to about 0.03 electron. A positive imbalance makes Vzz more positive, but uneven p orbitals, which aren't counted, often outweigh it.", "The gradient at Au1, Au2, Au3 and Au4 is less sure than the known error says. Those of linear gold(I) were 11 to 38% too small, and those of square-planar gold(III) up to 1.9 mm/s off, most of all where the measured one is near zero.", "At Cu1, Cu2 and Al, a coarser mesh of k-points may change the gradient by up to a quarter, or by 0.04 × 10²¹ V/m² where it is small."]}, "run_times": {"this_property": ["r²SCAN single point with electric field gradients (12 atoms, 1,014 k-points): 64 s on 16 vCPUs (Intel Xeon).", "r²SCAN single point with electric field gradients on a coarser k-mesh as a check (12 atoms, 480 k-points): 24 s on 16 vCPUs (Intel Xeon).", "r²SCAN single point (12 atoms, 480 k-points): 20 s on 16 vCPUs (AMD EPYC).", "Together these used 29 vCPU-minutes."]}}